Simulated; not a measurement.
{"subject": "A step of wet etching: the Ge–Si bond of GeH₂(SiH₃)–SiH₃, attacked in water by Cl₂, as an oxidant, with 3 further water molecules", "context": "The cluster is a free molecule that stands for one site of SiGe, with no lattice to hold it. The etchant is met in HCl with an oxidant. Clusters and etchants are crossed systematically, so this needn't be a workable etch, and one step's rate isn't a film's etch rate.", "cluster_smiles": "[SiH3][GeH2:1][SiH3:2]", "etchant_smiles": "[Cl:3][Cl:4]", "numbered_atoms": "1 is the centre, 2 leaves it, and 3 or an atom like it attacks, and parts from 4. Protons on N, O, S and halogens are free to move, so the names are of the starting forms.", "total_charge": 0, "method": {"search": "A learned potential (OrbMol-v2), with a correction for the solvent that we fitted to DFT, searched at random for the complexes, intermediates and saddles, with protons passing directly or by way of the other molecules. It kept only paths on which the named etchant breaks the named bond, though a water may bind the centre too, and which leave the cluster's other bonds whole. So an attack by another of the molecules, on another bond or on a capping group may be faster. Most of that search ran on a quicker network that we taught to copy the potential, which then refined the lowest. All structures are closed shells, so no path by way of radicals, or of the solid's own electrons and holes, was searched.", "structures_and_vibrations": "B3LYP-D4 in PySCF, in a C-PCM continuum of water with SMD's radii (but at least 2 Å for metals), then converged the lowest candidates, followed each saddle downhill to both its ends by relaxations in short steps, and gave the vibrations, by differences of its forces. Its basis is def2-SVP on H to F, and def2-TZVP on heavier atoms without the main groups' f functions, with diffuse functions on N, chalcogens and halogens. Every structure, vibration and energy here is from DFT or beyond. ", "energies": "Final energies are single points by PySCF, in the def2-TZVPD basis with density fitting, in SMD's continuum of water at 25 °C, with SMD18's radii for Br and I and at least 2 Å for each metal. Elements past Kr have def2's scalar-relativistic core potentials, and there is no other relativity, no spin–orbit coupling and no counterpoise correction. The second continuum is C-PCM, with 1.2 times the van der Waals radii (1.32 Å for H, and at least 2.4 Å for metals) and no surface tensions. The values in a vacuum are on the same structures. There most ions with two or more negative charges don't bind their last electrons, which only the basis holds in. CCSD(T) is a composite estimate of its basis limit in a vacuum, with ωB97M-V's solvation energy added: Hartree–Fock in quadruple zeta, MP2's correlation extrapolated from triple and quadruple zeta (both by PySCF), and Psi4's DLPNO-CCSD(T) less its local MP2 in triple zeta, with its normal cut-offs, but for a tight one on pairs and looser ones on triples. The bases are jun-cc-pV(n+d)Z for H, B to F and Al to Cl, cc-pwCVnZ for the d block, and aug-cc-pwCVnZ less its highest diffuse shell for the heavier p block, with core potentials from Cu on. The d block's outer cores and the heavier p block's d shells are correlated, and other cores are frozen. On 14 small reactions of ours, the local approximation was 0.014 eV (0.6% of their mean size) from canonical CCSD(T) on average, and at most 0.04 eV (3%), and bound every complex a little too weakly.", "charges_and_bond_orders": "Charges, Wiberg's bond orders (both in intrinsic atomic orbitals) and frontier levels are ωB97M-V's in SMD. Atoms are numbered by their lines in that point's own structure, and angles are in degrees.", "free_energies": "A free energy adds to each method's energy the zero-point and thermal terms of a rigid rotor and harmonic oscillator, with Grimme's free-rotor entropy for soft modes, at 1 mol/L. Each state is the lowest arrangement that was found for it, with no symmetry number or entropy of conformers, so values are for one bond. Changes of conformer and of hydrogen bonds, the moves of protons away from an intermediate's centre or within the reactants' and products' complexes, and a metal's uptake of water are all taken to be fast.", "barriers_and_rates": "The barrier is the largest rise in free energy along the path, from the separate reactants, their complex, or any intermediate that is reached before that rise's top. B3LYP-D4, with estimated thermal terms, judges which minima off the path are so reached. But where such a minimum seemed deep enough to raise the barrier, and its way in lay within about 30 kJ/mol of that top, ωB97M-V at 25 °C settles it for all methods. Every method's barrier is along the path that is lowest by ωB97M-V, which needn't be its own lowest. Rates are Eyring's, with no tunnelling or recrossing. The continuum is that of pure water at 25 °C at every temperature, which is a rough stand-in for a hot or concentrated bath, and its own entropy is counted in the energy. Bringing molecules together costs a gas's entropy here, so a barrier from the separate reactants probably grows too fast with temperature, by roughly 15 kJ/mol in 100 K, and these rates give no reliable activation energy."}, "known_errors": "These calculations missed their check against measurements, in every method. On 31 measured rates of molecules in water, ωB97M-V's barriers are 13 kJ/mol (17%) off on average, which is over a hundredfold in rate. It orders 49 of 53 clearly different pairs of molecules' rates rightly, but its differences are about as far off as the measured ones are large. Against 19 etch rates of Si, Ge and their compounds, each taken as one site's barrier, it's 27 kJ/mol (30%) off, and orders only 16 of 21 clear pairs rightly, so it doesn't predict selectivities. Its 22 activation energies are 30 kJ/mol (51%) too low on average. No molecule tested an oxidation, fluoride's attack on Si, or any bond of Si or Ge but Si–O, and nothing tested HfO₂, ZrO₂, a low-k film or any III–V compound but AlN. For bonds of Ge, ωB97M-V rightly makes SiGe slower than Si in TMAH, but with a barrier 40 kJ/mol (46%) too high. That of Ge in H₂O₂ is 57 (83%) too high, which wrongly makes it slower than Si there, though it really etches far faster. The products' complex is the lowest oxidised form that was found, which may lie further steps beyond the last saddle. In our own tests, three new searches in place of the one, with an earlier and less thorough way of following them up, moved 102 barriers by 4 kJ/mol (6%) on average, 13 of them by over 10, and by at most 26. Converging and vibrating the structures again in a triple-zeta basis on every atom moved 21 smaller cases' barriers by 1.2 kJ/mol (1.4%) on average, and by at most 4. The forces leave out the grid's response. Adding it, on a finer grid, moved 34 structures' free energies by 0.3 kJ/mol on average (0.4% of a typical barrier), and by at most 3.", "separate_reactants": {"about": "The zero of every level is the cluster alone at 1 mol/L, and the etchant together with its waters at 1 mol/L, each in the continuum.", "cluster": {"centre": "Ge2", "centre's_charge": 0.05, "centre's_neighbours": [{"atoms": "Ge2–Si3", "group": "SiH₃, which leaves", "length_ang": 2.391, "bond_order": 1.0, "charge": 0.44}, {"atoms": "Ge2–Si1", "group": "SiH₃", "length_ang": 2.391, "bond_order": 1.0, "charge": 0.44, "angle_from_the_leaving_atom": 111}, {"atoms": "Ge2–H7", "group": "H", "length_ang": 1.545, "bond_order": 0.97, "charge": -0.07, "angle_from_the_leaving_atom": 109}, {"atoms": "Ge2–H8", "group": "H", "length_ang": 1.545, "bond_order": 0.97, "charge": -0.07, "angle_from_the_leaving_atom": 109}], "highest_filled_eV": -9.633, "lowest_empty_eV": 1.108}, "etchant_with_its_waters": {"molecules": "Cl₂ + 3 H₂O", "highest_filled_eV": -10.722, "imaginary_modes_counted_as_real_per_cm": ["30i"]}}, "mechanism": "oxidation in one step", "lowest_path_found": [{"point": "the reactants' complex", "molecules": "GeSi₂H₈ + Cl₂ + 3 H₂O", "free_energy_at_25_C_kJ_per_mol": {"ωB97M-V": 29.2, "PBE0-D3(BJ)": 26.6, "r²SCAN-D4": 29.6, "LC-ωPBE-D3(BJ)": 27.2, "ωB97M-V in C-PCM": 38.2}, "energy_without_thermal_terms_by_ωB97M-V_kJ_per_mol": -24.2, "centre": "Ge2", "centre's_charge": 0.05, "centre's_neighbours": [{"atoms": "Ge2–Si3", "group": "SiH₃, which leaves", "length_ang": 2.391, "bond_order": 1.0, "charge": 0.44}, {"atoms": "Ge2–Si1", "group": "SiH₃", "length_ang": 2.39, "bond_order": 1.0, "charge": 0.43, "angle_from_the_leaving_atom": 112}, {"atoms": "Ge2–H12", "group": "H", "length_ang": 1.546, "bond_order": 0.97, "charge": -0.07, "angle_from_the_leaving_atom": 109}, {"atoms": "Ge2–H13", "group": "H", "length_ang": 1.542, "bond_order": 0.97, "charge": -0.07, "angle_from_the_leaving_atom": 110}], "imaginary_modes_counted_as_real_per_cm": ["51i"]}, {"point": "saddle 1", "what": "Between the two ends of its descents, Ge2–Cl5 forms, Si3–Cl5 forms, Ge2–Si3 breaks and Cl4–Cl5 breaks.", "unstable_mode_per_cm": "149i", "that_mode_mostly_changes": ["Cl4–Cl5", "Si3–Cl5", "Ge2–Cl5"], "free_energy_at_25_C_kJ_per_mol": {"ωB97M-V": 103.7, "PBE0-D3(BJ)": 80.1, "r²SCAN-D4": 68.9, "LC-ωPBE-D3(BJ)": 119.3, "ωB97M-V in C-PCM": 112.1}, "energy_without_thermal_terms_by_ωB97M-V_kJ_per_mol": 46.2, "centre": "Ge2", "centre's_charge": 0.09, "centre's_neighbours": [{"atoms": "Ge2–Si3", "group": "SiH₃(Cl), which leaves", "length_ang": 2.541, "bond_order": 0.74, "charge": 0.52}, {"atoms": "Ge2–Si1", "group": "SiH₃", "length_ang": 2.423, "bond_order": 0.9, "charge": 0.47, "angle_from_the_leaving_atom": 90}, {"atoms": "Ge2–Cl5", "group": "Cl(Cl)(Si)", "length_ang": 2.743, "bond_order": 0.23, "charge": 0.01, "hydrogen_bonds_accepted": 0, "angle_from_the_leaving_atom": 64}, {"atoms": "Ge2–H12", "group": "H", "length_ang": 1.531, "bond_order": 0.96, "charge": -0.05, "angle_from_the_leaving_atom": 120}, {"atoms": "Ge2–H13", "group": "H", "length_ang": 1.537, "bond_order": 0.96, "charge": -0.06, "angle_from_the_leaving_atom": 115}], "other_changing_bonds": [{"atoms": "Si3–Cl5", "length_ang": 2.802, "bond_order": 0.18}, {"atoms": "Cl4–Cl5", "length_ang": 2.26, "bond_order": 0.65}]}, {"point": "the products' complex", "molecules": "GeSiH₅Cl + SiH₄O + Cl⁻ + H₃O⁺ + H₂O", "free_energy_at_25_C_kJ_per_mol": {"ωB97M-V": -326.0, "PBE0-D3(BJ)": -312.1, "r²SCAN-D4": -313.8, "LC-ωPBE-D3(BJ)": -328.7, "ωB97M-V in C-PCM": -316.8}, "energy_without_thermal_terms_by_ωB97M-V_kJ_per_mol": -395.9, "centre": "Ge2", "centre's_charge": 0.43, "centre's_neighbours": [{"atoms": "Ge2–Si3", "group": "SiH₃(O), which leaves", "length_ang": 4.453, "bond_order": 0, "charge": 1.02}, {"atoms": "Ge2–Si1", "group": "SiH₃", "length_ang": 2.387, "bond_order": 0.97, "charge": 0.46}, {"atoms": "Ge2–Cl4", "group": "Cl", "length_ang": 2.288, "bond_order": 0.72, "charge": -0.47, "hydrogen_bonds_accepted": 0}, {"atoms": "Ge2–H12", "group": "H", "length_ang": 1.531, "bond_order": 0.94, "charge": -0.08}, {"atoms": "Ge2–H13", "group": "H", "length_ang": 1.534, "bond_order": 0.95, "charge": -0.07}]}], "barrier": {"at_25_C_kJ_per_mol": {"ωB97M-V": 103.7, "PBE0-D3(BJ)": 80.1, "r²SCAN-D4": 68.9, "LC-ωPBE-D3(BJ)": 119.3, "ωB97M-V in C-PCM": 112.1}, "range_over_the_methods_kJ_per_mol": 50.4, "that_range_as_percent_of_ωB97M-V's_barrier": 49, "by_ωB97M-V_it_runs": "from the separate reactants to saddle 1", "its_parts_by_ωB97M-V_kJ_per_mol": {"energy_in_a_vacuum": 72.9, "the_continuum": -26.6, "zero_point_energy": 5.4, "thermal_enthalpy": 1.6, "minus_T_times_entropy": 50.5}, "the_same_rise_by_the_structures'_B3LYP-D4_kJ_per_mol": 83.0}, "rates": [{"celsius": 25, "barrier_by_ωB97M-V_kJ_per_mol": 103.7, "log10_of_the_rate_per_second_with_1_mol_per_L_of_etchant": {"ωB97M-V": -5.4, "PBE0-D3(BJ)": -1.2, "r²SCAN-D4": 0.7, "LC-ωPBE-D3(BJ)": -8.1, "ωB97M-V in C-PCM": -6.8}, "log10_of_the_dilute_rate_constant_from_the_separate_reactants_by_ωB97M-V_L_per_mol_s": -5.4}, {"celsius": 80, "barrier_by_ωB97M-V_kJ_per_mol": 113.4, "log10_of_the_rate_per_second_with_1_mol_per_L_of_etchant": {"ωB97M-V": -3.9, "PBE0-D3(BJ)": -0.4, "r²SCAN-D4": 1.2, "LC-ωPBE-D3(BJ)": -6.2, "ωB97M-V in C-PCM": -5.1}}], "net_reaction": {"about": "That bond's reaction with the neutral reagent, between separate molecules in the continuum with no explicit water, each at 1 mol/L but for water, which is pure. The path's own products may differ from these, as by taking up water. Against eight measured equilibria, ωB97M-V's net reactions are 28 kJ/mol (109%) too favourable for the four in which HF replaces a borate's OH, and 6 (47%) off on average for the rest.", "smiles": "ClCl + [SiH3][GeH2][SiH3] >> [SiH3]Cl + [SiH3][GeH2][Cl]", "free_energy_at_25_C_kJ_per_mol": {"ωB97M-V": -328.9, "PBE0-D3(BJ)": -316.2, "r²SCAN-D4": -323.8, "LC-ωPBE-D3(BJ)": -326.5, "CCSD(T)": -324.9, "ωB97M-V in C-PCM": -323.3}, "energy_without_thermal_terms_by_ωB97M-V_kJ_per_mol": -329.3}, "starts_in_the_search": 7977, "series": ["Ge–SiH₃, with H or SiH₃ on the centre, in which what changes is the number of SiH₃ groups on the centre", "Ge(SiH₃)–SiH₃, with H or OH on the centre, in which what changes is the number of OH groups on the centre", "Ge(SiH₃)–SiH₃, with H or F on the centre, in which what changes is the number of F groups on the centre", "MH₂ with two M′H₃ groups, one of which leaves, in which what changes is the elements M and M′", "GeH₂(SiH₃)–SiH₃ with each etchant"], "structures_ang": {"the separate cluster": ["Si -1.481 -1.152 -0.720", "Ge -0.502 0.791 0.270", "Si 1.864 0.550 0.514", "H -1.223 -2.344 0.131", "H -2.951 -0.991 -0.875", "H -0.888 -1.396 -2.061", "H -0.806 2.025 -0.609", "H -1.141 1.042 1.655", "H 2.465 1.764 1.126", "H 2.170 -0.618 1.382", "H 2.494 0.328 -0.813"], "the reactants' complex": ["Si -1.740 0.655 1.643", "Ge -1.456 1.048 -0.697", "Si -1.887 -0.921 -1.983", "Cl 2.067 1.069 2.267", "Cl 1.545 0.410 4.171", "O 1.143 -2.236 0.513", "O 2.698 1.830 0.021", "O 2.323 -0.511 -1.284", "H -1.336 1.836 2.447", "H -3.169 0.356 1.923", "H -0.931 -0.515 2.073", "H -2.438 2.156 -1.142", "H -0.031 1.559 -0.988", "H -1.620 -0.682 -3.427", "H -1.030 -2.046 -1.527", "H -3.310 -1.325 -1.829", "H 0.507 -2.789 0.032", "H 0.603 -1.775 1.174", "H 1.953 2.403 -0.219", "H 2.545 0.991 -0.492", "H 1.702 -0.392 -2.019", "H 1.863 -1.122 -0.657"], "saddle 1": ["Si 2.706 1.962 -0.579", "Ge 1.690 -0.229 -0.392", "Si 0.678 0.418 1.848", "Cl -0.793 -4.145 1.291", "Cl 0.210 -2.165 0.869", "O -2.203 -0.672 -1.675", "O -1.151 1.521 -0.354", "O -3.517 -2.396 0.060", "H 3.523 2.210 0.633", "H 1.637 2.979 -0.706", "H 3.567 1.953 -1.790", "H 0.773 -0.472 -1.594", "H 2.822 -1.267 -0.323", "H 0.975 1.872 1.787", "H -0.749 0.226 2.149", "H 1.555 -0.199 2.869", "H -1.424 -1.127 -2.029", "H -1.836 0.117 -1.212", "H -0.811 2.214 -0.942", "H -1.788 1.977 0.219", "H -3.028 -1.786 -0.542", "H -2.835 -2.991 0.411"], "the products' complex": ["Si 0.799 -2.703 1.233", "Ge -1.102 -1.259 1.217", "Si 2.465 1.167 0.114", "Cl -1.726 -1.152 3.415", "Cl -0.248 -1.406 -1.753", "O 1.209 1.154 -0.987", "O -2.440 0.791 -1.799", "O -0.890 2.613 -1.129", "H 1.976 -2.019 0.651", "H 0.494 -3.935 0.467", "H 1.108 -3.074 2.640", "H -0.877 0.227 0.927", "H -2.393 -1.796 0.588", "H 1.994 0.743 1.454", "H 3.543 0.260 -0.344", "H 2.937 2.568 0.158", "H 0.806 0.280 -1.253", "H -1.614 1.866 -1.390", "H -3.089 0.584 -1.106", "H -1.123 2.970 -0.253", "H -1.825 0.013 -1.821", "H -0.002 2.107 -1.030"]}, "run_times": ["search by a learned potential (OrbMol-v2) plus a model of solvation, 3 runs (11 to 22 atoms): 19 to 948 s each on 16 vCPUs (AMD EPYC, Intel Xeon).", "convergence of saddles, with the descents to their ends, by B3LYP-D4 in C-PCM water, in PySCF (22 atoms): 651 s on 8 vCPUs (AMD EPYC).", "relaxation of the lowest candidates by B3LYP-D4 in C-PCM water, in PySCF, 2 runs (22 atoms): 285 to 345 s each on 8 vCPUs (AMD EPYC).", "vibrations by B3LYP-D4 in C-PCM water, in PySCF, 3 runs (22 atoms): 595 to 867 s each on 16 vCPUs (AMD EPYC).", "relaxation of the lowest candidates by B3LYP-D4 in C-PCM water, in PySCF, 5 runs (2 to 11 atoms): 12 to 129 s each on 4 vCPUs (AMD EPYC).", "vibrations by B3LYP-D4 in C-PCM water, in PySCF, 5 runs (2 to 11 atoms): 7 to 152 s each on 4 vCPUs (AMD EPYC).", "search by a learned potential (OrbMol-v2) plus a model of solvation, 3 runs (2 to 8 atoms): 12 to 19 s each on 4 vCPUs (AMD EPYC).", "def2-TZVPD single points in PySCF, in four functionals in SMD water, and in ωB97M-V also in C-PCM and a vacuum, 8 runs (2 to 22 atoms): 25 to 709 s each on 4 vCPUs (AMD EPYC)."]}